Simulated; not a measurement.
{"formula": "IrSn4", "space_group": "P3_121", "property": "dilute substitutional solute", "of": {"solute": "Cu"}, "method": {"name": "r²SCAN supercell, relaxed in a fixed cell and corrected for its strain", "program": "dft", "known_error": "In pure non-magnetic metals, plain r²SCAN missed 22 measured heats of solution by 0.13 eV on average and up to 0.5, 32 changes of volume by 0.6 Å³ and up to 3.8, with transition metals' the worst, and 18 bindings with a vacancy by 0.07 eV and up to 0.2, and all three heats at saturation were 0.3 to 0.7 eV too high; no compound was checked."}, "notes": ["One atom of Cu took the place of one of Sn or Ir in a supercell of 60 atoms that repeats every 11.0 Å, and the atoms were relaxed in the fixed cell. Each of four unlike sites was calculated.", "An element's sites are numbered in the order in which the structure lists them.", "The values leave out spin–orbit coupling.", "The remaining notes are on the crystal's structure and ground state.", "r²SCAN puts grey tin, the reference for Sn, about 0.1 eV per atom too far below white tin, the metal (against the real difference in Mehl et al., arXiv:2010.07168). So a metal's formation energy can be about 0.1 eV too high for each Sn atom, as our fit to measured intermetallics also finds, with a wide scatter. That changes its energy above the hull only where elemental Sn is a competing phase."], "structure": {"cell": {"a": 6.849, "c": 8.617}, "sites": [["Ir", "3a", 0.3117, 0, "1/3"], ["Sn", "3b", 0.0842, 0, "5/6"], ["Sn", "3b", 0.6289, 0, "5/6"], ["Sn", "6c", 0.2341, 0.4952, 0.9344]], "relaxed_in": "r²SCAN", "starting_structure": "a calculated one from the Materials Cloud three-dimensional crystals database, as copied in the data set Massive Atomic Diversity"}, "values": {"replaces": "Sn", "site": ["Sn", "3b", 0.0842, 0, "5/6"], "heat_of_solution_from_its_element_eV": 0.33, "chemical_potential_of_the_replaced_atom_for_that_heat_from_its_element_eV": 0.0, "heat_of_solution_at_saturation_eV": 0.33, "change_of_volume_Å3_per_solute_atom": -6.9}, "ground_state": {"method": "r²SCAN", "program": "dft", "energy_above_hull_meV_per_atom": 13, "magnetic_order": "none"}, "notes_on_the_results": {"notes": ["Its heat of solution on Sn1 is 0.33 eV, counted from fcc Cu (space group Fm-3m). That is for the growth of the host that favours the solute most, with a chemical potential, counted from the element at 0 K, of 0.00 eV for Sn, in equilibrium with elemental Sn. The heat would be 0.99 eV on Ir, 1.18 eV on Sn2 and 1.20 eV on Sn3, in the growth that favours each. None of the compounds of Cu that were calculated would form first in that growth, so the heat at saturation is the same. The higher the heat at saturation, the less dissolves.", "With the Cu on Sn1, relaxing moves the nearest atoms: 2 Ir by 0.10 Å outwards; 7 Sn by 0.01 to 0.19 Å inwards. The Cu ends 0.39 Å off the site, and as nearest neighbours has 7 Sn at 2.66 to 3.42 Å and 2 Ir at 2.76 Å. By the cell's stress and the host's bulk modulus, each atom of Cu would shrink the crystal by 6.9 Å³, or 30% of a mean atom's volume. The Cu has next to no moment.", "On Ir the Cu would change the volume by +3.1 Å³, and has 8 Sn at 2.77 to 2.93 Å. On Sn2 it would change the volume by −8.4 Å³, and has 5 Sn at 2.83 to 2.91 Å and 2 Ir at 2.84 Å. On Sn3 it would change the volume by −8.0 Å³, and has 2 Ir at 2.80 to 3.01 Å and 6 Sn at 2.80 to 3.36 Å.", "No site between the atoms was calculated. Each cell was relaxed again after the Cu had been pushed 0.3 Å off its place, so that no symmetry could hold it. That gained no more than 0.02 eV. A lower form may still have been missed. Zero-point motion and the entropy of vibrations are left out."]}, "run_times": {"this_property": ["Choice of a supercell: 2 s on 16 vCPUs (AMD EPYC).", "r²SCAN single point (15 atoms, 512 k-points): 61 s on 16 vCPUs (AMD EPYC).", "r²SCAN single point, 10 runs: from 23 s (15 atoms, 512 k-points) to 5.6 min (60 atoms, 128 k-points) on 16 vCPUs, summing to 25 min.", "r²SCAN relaxation in a fixed cell, 12 runs (60 atoms, 18 k-points): from 60 s (4 steps) to 3.1 min (7 steps) on 16 vCPUs, summing to 25 min.", "Together these used 14 vCPU-hours.", "Its runs, timed or not, include those on the perfect crystal, but not any shared ones behind its elements' energies and its competing phases."]}}